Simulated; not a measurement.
{"formula": "CaSiO3", "space_group": "P2_1/m", "property": "electric field gradients and quadrupole couplings", "method": {"name": "r²SCAN", "program": "dft", "known_error": "In our tests on 74 crystals, 83 quadrupole couplings of various elements lay typically 10% from the measured ones, and within 25% four times in five, though small ones can be far off."}, "notes": ["The gradients are for atoms at rest. Vzz is the tensor's principal value of largest size. A coupling is the size of eQVzz/h, for the isotope's tabulated quadrupole moment Q (Stone, IAEA, INDC(NDS)-0833, 2021). A site's number counts its element's sites in the structure's order.", "The remaining notes are on the crystal's structure and ground state.", "The gap in r²SCAN is typically 20 to 30% too narrow, by our tests."], "caution": "Some of these results are doubtful; see the notes after them.", "values": {"sites": {"Ca1": {"Vzz_1e21_V_per_m2": -1.5, "asymmetry": 0.93, "isotope": "43Ca", "quadrupole_coupling_size_MHz": 1.48, "highest_NQR_line_MHz": 0.288}, "Ca2": {"Vzz_1e21_V_per_m2": 2.58, "asymmetry": 0.81, "isotope": "43Ca", "quadrupole_coupling_size_MHz": 2.55, "highest_NQR_line_MHz": 0.507}, "Ca3": {"Vzz_1e21_V_per_m2": -4.91, "asymmetry": 0.74, "isotope": "43Ca", "quadrupole_coupling_size_MHz": 4.84, "highest_NQR_line_MHz": 0.977}, "Si1": {"Vzz_1e21_V_per_m2": -5.13, "asymmetry": 0.63}, "Si2": {"Vzz_1e21_V_per_m2": 3.75, "asymmetry": 0.64}, "O1": {"Vzz_1e21_V_per_m2": 4.7, "asymmetry": 0.44, "Vzz_axis": "along a (towards a neighbouring Si)", "isotope": "17O", "quadrupole_coupling_size_MHz": 2.91, "highest_NQR_line_MHz": 0.843}, "O2": {"Vzz_1e21_V_per_m2": 7.43, "asymmetry": 0.28, "Vzz_axis": "along b", "isotope": "17O", "quadrupole_coupling_size_MHz": 4.6, "highest_NQR_line_MHz": 1.36}, "O3": {"Vzz_1e21_V_per_m2": 5.22, "asymmetry": 0.27, "Vzz_axis": "towards a neighbouring Si", "isotope": "17O", "quadrupole_coupling_size_MHz": 3.23, "highest_NQR_line_MHz": 0.956}, "O4": {"Vzz_1e21_V_per_m2": 3.38, "asymmetry": 0.87, "Vzz_axis": "towards a neighbouring Si", "isotope": "17O", "quadrupole_coupling_size_MHz": 2.09, "highest_NQR_line_MHz": 0.566}, "O5": {"Vzz_1e21_V_per_m2": 4.36, "asymmetry": 0.27, "Vzz_axis": "towards a neighbouring Si", "isotope": "17O", "quadrupole_coupling_size_MHz": 2.7, "highest_NQR_line_MHz": 0.799}, "O6": {"Vzz_1e21_V_per_m2": 7.45, "asymmetry": 0.58, "Vzz_axis": "at 24° to its shortest bond (to Si)", "isotope": "17O", "quadrupole_coupling_size_MHz": 4.61, "highest_NQR_line_MHz": 1.31}}}, "structure": {"cell": {"a": 7.03, "b": 6.972, "c": 8.078, "beta": 97.02}, "sites": [["Ca", "2e", 0.0098, 0.25, 0.0105], ["Ca", "2e", 0.0943, 0.25, 0.6248], ["Ca", "2e", 0.6379, 0.25, 0.2958], ["Si", "2e", 0.5165, 0.25, 0.8616], ["Si", "4f", 0.2452, 0.0185, 0.3263], ["O", "2e", 0.2929, 0.25, 0.8767], ["O", "2e", 0.2988, 0.25, 0.3376], ["O", "2e", 0.6715, 0.25, 0.0242], ["O", "4f", 0.059, 0.517, 0.1944], ["O", "4f", 0.2051, 0.5462, 0.5085], ["O", "4f", 0.4414, 0.5634, 0.2611]], "relaxed_in": "r²SCAN", "starting_structure": "a calculated one from the Open Quantum Materials Database"}, "ground_state": {"method": "r²SCAN", "program": "dft", "energy_above_hull_meV_per_atom": 56, "magnetic_order": "none"}, "notes_on_the_results": {"notes": ["By Löwdin's projections, O2's p orbital along the axis of Vzz holds 1.61 electrons, and the two across it 1.80 each on average; O3's p orbital along the axis of Vzz holds 1.64 electrons, and the two across it 1.76 each on average; O6's p orbital along the axis of Vzz holds 1.60 electrons, and the two across it 1.79 each on average. These counts move charge from anions to cations, so they compare only between sites with like neighbours, and to about 0.03 electron. In our tests an imbalance of under 0.2 electron followed the gradient poorly.", "Where the asymmetry is near 1, Vzz's sign and axis say little.", "The remaining notes are on the crystal's structure and ground state.", "The crystal's relaxation began in space group P-1 with 30 atoms in the primitive cell, and ended within 0.03 Å of the higher symmetry of space group P2_1/m.", "The crystal lies 56 meV per atom above another structure of this formula, a measured one (COD 9005777) in space group P-1."]}, "run_times": {"this_property": ["r²SCAN single point with electric field gradients (30 atoms, 108 k-points): 15 s on 16 vCPUs (AMD EPYC).", "r²SCAN single point (30 atoms, 108 k-points): 23 s on 16 vCPUs (AMD EPYC).", "Together these used 10 vCPU-minutes."]}}